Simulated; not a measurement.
{"material": "amorphous Al₃O₃N", "defect": "Au in place of Al", "method": "These results are calculated by density functional theory, in the hybrid HSE06 unless a key names another functional. The film is modelled by 6 periodic cells, with no surface, which were chosen from 12 for a low energy and a wide gap. First the learned potential PET-MAD-S 1.6 quenched them from the melt at about 60 K/ps, with springs to keep hot anions from pairing. r²SCAN then aged each by keeping whichever of over 100 local disturbances lowered it, and r²SCAN+rVV10 relaxed it to zero stress. Plain r²SCAN then relaxed its atoms once more. Each site is a random Al atom of a cell. The film only relaxes about the defect, and isn't melted or annealed with it, so an impurity that was there during growth may be bonded otherwise. Our plane-wave PAW DFT code relaxed each charge at fixed volume and spin, first in r²SCAN (500 eV) from distorted starts and from the neighbouring charges' structures, and then in HSE06 (450 eV) from the best of those, at the k-point (¼, ¼, ¼), with Γ too for the band edges. Spin–orbit coupling and zero-point motion are left out. Charged cells have Kumagai and Oba's correction, and vertical levels that of Gake et al., both in our own code, with the film's dielectric constants from perturbation theory in r²SCAN, at Γ in one to three of its cells.", "known_error": "In our tests, mostly on vacancies, H and main-group guests in oxides and nitrides, a site's thermodynamic level in HSE06 moved by 0.05 eV in VASP at the same structures (root mean square), by 0.2 in a cell four times as large, and by 0.2 with 60% more starts, which moved a mean of six sites by 0.1. Most hardly moved, and a few by 1 eV or more. Those starts moved HSE06's vertical levels by 0.4 eV, and formation energies in both HSE06 and r²SCAN by 0.2, apart from two sites in Si₃N₄. Where we compared them, HSE06's gaps of such cells lay from about 1.5 eV under measured ones (SiO₂ and AlN) to about 1 over (Nb₂O₅), so whether a level near an edge is in a real film's gap isn't settled.", "check_against_measurements": "We found no measured level of an identified defect in an amorphous nitride. In HSE06, eleven vertical levels in amorphous oxides were 0.9 eV from measured absorption, photoemission and detrapping energies (root mean square), which misses our bar of 0.6, though an absorption also has the attraction that these leave out. The error in a change was 1.2 eV, against 2.1 for predicting none. HSE06's thermodynamic levels in two silicate glasses failed against redox potentials in melts: under 80% of pairs were in order, and changes were worse than predicting none. A melt compensates each charge and these cells don't, and the errors follow the defect's charge, by about 1 eV for each unit.", "definitions": "A level is the Fermi level at which two relaxed charges are equal in energy, whatever barrier lies between them. A vertical level keeps the atoms of its first charge, and has no attraction between electron and hole. Each method's edges are its own highest filled and lowest empty levels of the same cell with nothing added. They can be tail states, and they and the film's own traps can lie on the miscoordinated atoms that a fast quench leaves. U is the level at which a charge gains an electron less that at which it loses one. It is given only at sites where every carrier is on or beside the defect, and the spin on the Au changes in both steps with no bond between anions made or broken, so its mean needn't be the difference of the mean levels. A carrier counts as spread if under about half of it lies in a sphere of 15 atoms' volume. So small a cell can't hold a shallow, hydrogen-like state. A state with no unpaired electron is spin-restricted. Each method has its own state of each charge, which is the lowest that it found, except that one with a spread carrier has to be 0.7 eV lower to count, and one with a carrier trapped elsewhere 0.5 eV. Charges that weren't tried can be lower, as the film itself can trap further carriers. A bond is any contact within 0.45 Å of the covalent radii's sum that no third atom bridges at over 80°. Formation energies have the Fermi level at the method's own valence edge, and exchange atoms with fcc Au and fcc Al. They leave out what the glass itself gained, where undoing the defect shows a gain. If the Au held all the change, its formal valence would be the charge plus 3. An atom's spin or share is that in its Voronoi cell.", "charges_tried": ["+1", "0", "−1", "−2"], "site": "5 of 6", "place_angstrom": [6.52, 3.32, 3.67], "bonds_of_the_Al_that_was_there_in_r2scan": "O at 1.81, N at 1.82, O at 1.86, N at 1.99 Å", "the_host_cells_atoms_by_number_of_bonds_in_r2scan": {"Al": {"4": 36, "5": 11, "6": 1}, "N": {"3": 1, "4": 15}, "O": {"2": 4, "3": 42, "4": 2}}, "structure_before_relaxing_made_from_the_r2scan_host": {"lattice_angstrom": [[10.747, 0.063, -0.013], [0.063, 10.607, -0.083], [-0.013, -0.084, 10.771]], "positions_angstrom": {"Al1": [4.97, 9.15, 8.51], "Al2": [7.06, 2.81, 0.68], "Al3": [4.66, 8.44, 1.82], "Al4": [0.0, 4.82, 3.97], "Al5": [1.04, 0.52, 3.96], "Al6": [10.38, 3.43, 6.96], "Al7": [1.44, 8.41, 1.84], "Al8": [4.09, 1.99, 5.47], "Al9": [0.85, 1.63, 9.69], "Al10": [5.42, 4.84, 6.06], "Al11": [10.29, 10.41, 0.1], "Al12": [8.09, 8.86, 5.52], "Al13": [4.03, 7.39, 6.82], "Al14": [5.73, 10.06, 4.16], "Al15": [8.5, 2.11, 8.92], "Al16": [7.48, 10.3, 1.66], "Al17": [2.21, 3.86, 5.64], "Al18": [1.38, 2.98, 1.75], "Al19": [2.85, 3.93, 10.62], "Al20": [6.45, 6.98, 9.17], "Al21": [5.55, 5.58, 1.44], "Al22": [3.93, 1.57, 8.52], "Al23": [3.11, 9.58, 5.5], "Al24": [1.36, 7.62, 8.22], "Al25": [2.93, 4.55, 7.99], "Al26": [8.13, 5.8, 4.82], "Al27": [8.09, 5.38, 10.43], "Al28": [6.74, 0.98, 6.61], "Al29": [8.04, 4.92, 7.69], "Al30": [2.77, 5.56, 2.85], "Al31": [5.24, 0.34, 0.28], "Al32": [8.39, 7.1, 2.32], "Al33": [9.85, 7.68, 10.35], "Al34": [8.19, 9.63, 8.49], "Al35": [1.31, 1.1, 6.67], "Al36": [2.24, 10.04, 9.14], "Al37": [3.59, 6.93, 9.96], "Al38": [9.07, 2.25, 4.69], "Al39": [5.78, 6.73, 4.04], "Al40": [5.72, 4.04, 9.25], "Al41": [9.47, 7.08, 7.56], "Al42": [1.74, 6.68, 5.58], "Al43": [10.71, 9.27, 6.23], "Al44": [2.51, 0.35, 1.35], "Al45": [9.08, 4.17, 2.27], "Al46": [4.35, 2.81, 2.24], "Al47": [9.7, 10.02, 3.06], "N48": [9.24, 5.75, 3.33], "N49": [5.91, 3.66, 1.81], "N50": [2.95, 3.99, 1.75], "N51": [4.0, 3.32, 9.25], "N52": [6.61, 4.83, 4.68], "N53": [4.24, -0.02, 9.52], "N54": [9.12, 3.63, 8.21], "N55": [8.16, 6.39, 8.83], "N56": [1.42, 10.25, 5.49], "N57": [4.75, 7.25, 8.58], "N58": [3.85, 3.96, 6.37], "N59": [9.0, 8.8, 7.11], "N60": [6.22, 5.45, 10.39], "N61": [1.72, 5.2, 4.48], "N62": [1.32, 0.25, -0.03], "N63": [2.1, 1.23, 8.31], "O64": [7.52, 2.08, 5.53], "O65": [9.13, 9.28, 9.92], "O66": [1.01, 9.34, 7.9], "O67": [10.09, 1.07, 3.94], "O68": [2.93, 7.86, 5.21], "O69": [4.04, 9.2, 6.99], "O70": [0.74, 9.66, 2.88], "O71": [10.42, 1.7, 6.7], "O72": [3.06, 9.29, 1.68], "O73": [5.86, 9.45, 1.0], "O74": [5.13, 6.57, 5.79], "O75": [7.7, 0.71, 8.09], "O76": [1.78, 1.45, 2.58], "O77": [8.43, 8.83, 2.4], "O78": [6.71, 9.99, 5.69], "O79": [4.35, 7.02, 0.79], "O80": [6.93, 2.8, 9.66], "O81": [8.91, 5.81, 6.4], "O82": [6.84, 1.05, 0.6], "O83": [5.02, 1.48, 6.99], "O84": [0.05, 3.76, 2.51], "O85": [1.3, 4.02, 7.21], "O86": [2.51, 6.42, 7.27], "O87": [9.2, 0.27, 1.57], "O88": [2.66, 5.43, 9.67], "O89": [10.09, 3.72, 5.17], "O90": [0.35, 7.38, 6.38], "O91": [10.68, 6.99, 8.93], "O92": [6.71, 6.59, 2.32], "O93": [8.23, 2.95, 3.2], "O94": [8.49, 3.98, 0.65], "O95": [4.47, 5.87, 3.07], "O96": [2.22, 2.11, 5.33], "O97": [6.73, 0.32, 3.23], "O98": [5.18, 8.48, 3.53], "O99": [2.46, 8.22, 9.53], "O100": [0.21, 8.56, 0.61], "O101": [9.58, 9.32, 4.72], "O102": [4.84, 2.6, 3.97], "O103": [6.29, 4.57, 7.62], "O104": [1.75, 6.79, 2.25], "O105": [9.85, 1.3, 9.79], "O106": [1.32, 3.09, -0.06], "O107": [6.67, 8.85, 8.88], "O108": [7.43, 7.43, 4.73], "O109": [4.07, 1.28, 1.29], "O110": [8.97, 6.67, 0.65], "O111": [4.11, 0.18, 4.8], "Au112": [6.52, 3.32, 3.67]}}, "gap_in_hse06_ev": 4.52, "gap_in_r2scan_ev": 3.7, "levels": [{"charges": "+1/0", "above_valence_edge_in_hse06_ev": 1.36, "below_conduction_edge_in_hse06_ev": 3.16, "above_valence_edge_in_r2scan_ev": 0.95}, {"charges": "0/−1", "above_valence_edge_in_hse06_ev": 2.4, "below_conduction_edge_in_hse06_ev": 2.12, "above_valence_edge_in_r2scan_ev": 1.78}, {"charges": "−1/−2", "above_valence_edge_in_hse06_ev": 2.14, "below_conduction_edge_in_hse06_ev": 2.38, "above_valence_edge_in_r2scan_ev": 1.6}, {"charges": "0/−2", "above_valence_edge_in_hse06_ev": 2.27, "below_conduction_edge_in_hse06_ev": 2.25, "above_valence_edge_in_r2scan_ev": 1.69}], "vertical_levels": [{"from_charge": "+1", "to_charge": "0", "above_valence_edge_in_hse06_ev": 2.36, "below_conduction_edge_in_hse06_ev": 2.16}, {"from_charge": "0", "to_charge": "−1", "above_valence_edge_in_hse06_ev": 4.01, "below_conduction_edge_in_hse06_ev": 0.51}, {"from_charge": "−1", "to_charge": "0", "above_valence_edge_in_hse06_ev": 0.65, "below_conduction_edge_in_hse06_ev": 3.87}, {"from_charge": "−1", "to_charge": "−2", "above_valence_edge_in_hse06_ev": 3.53, "below_conduction_edge_in_hse06_ev": 0.99}, {"from_charge": "−2", "to_charge": "−1", "above_valence_edge_in_hse06_ev": 1.03, "below_conduction_edge_in_hse06_ev": 3.5}], "u_by_charge_in_hse06_ev": {"0": 1.04, "−1": -0.26}, "states_in_hse06": [{"charge": "+1", "unpaired_electrons": 1, "carriers": "on or beside the defect", "lowest_of_the_charges_tried_at_fermi_levels": "below 1.36 eV", "formation_energy_in_r2scan_ev": 7.01, "correction_included_in_hse06_ev": 0.41, "bonds_of_the_added_Au": "O at 1.94, O at 2.02, N at 2.02, O at 2.28, O at 2.46, N at 2.50 Å", "atoms_with_most_spin": [{"atom": "N49", "spin": 0.56, "from_the_added_atom_angstrom": 2.5, "bonds": "Al at 1.84, Al at 1.84, Al at 1.98, Au at 2.50 Å"}, {"atom": "Au112", "spin": 0.19}], "other_minima": [{"uncorrected_energy_over_this_in_hse06_ev": 0.87, "unpaired_electrons": 3}], "unpaired_electrons_tried_in_either_method": [1, 3], "starts": {"HSE06": 6, "r²SCAN": 11}, "largest_force_ev_per_angstrom": 0.013, "relaxed_positions_of_atoms_that_moved_over_0.15_angstrom": {"Al38": [9.33, 2.2, 4.98], "N49": [5.76, 3.71, 1.6], "N52": [6.61, 4.65, 4.65], "O64": [7.77, 1.99, 5.77], "O77": [8.3, 8.93, 2.53], "O89": [10.24, 3.81, 5.24], "O93": [8.48, 2.95, 3.43], "O97": [6.6, 0.61, 3.23], "O102": [4.57, 2.66, 3.94], "Au112": [6.58, 2.82, 3.79]}}, {"charge": "0", "unpaired_electrons": 0, "carriers": "on or beside the defect", "lowest_of_the_charges_tried_at_fermi_levels": "above 1.36 eV and below 2.27 eV", "formation_energy_in_r2scan_ev": 7.96, "bonds_of_the_added_Au": "O at 1.95, O at 2.01, N at 2.03, O at 2.29 Å", "other_minima": [{"uncorrected_energy_over_this_in_hse06_ev": 0.47, "unpaired_electrons": 2}], "unpaired_electrons_tried_in_either_method": [0, 2], "starts": {"HSE06": 2, "r²SCAN": 13}, "largest_force_ev_per_angstrom": 0.016, "relaxed_positions_of_atoms_that_moved_over_0.15_angstrom": {"Al2": [6.95, 2.89, 0.59], "Al38": [9.32, 2.19, 5.0], "N49": [5.58, 3.76, 1.32], "N52": [6.59, 4.65, 4.66], "O64": [7.84, 1.97, 5.88], "O77": [8.28, 8.92, 2.53], "O89": [10.25, 3.8, 5.25], "O93": [8.46, 2.94, 3.48], "O94": [8.38, 4.03, 0.77], "O97": [6.6, 0.6, 3.25], "O102": [4.54, 2.66, 3.92], "Au112": [6.55, 2.81, 3.82]}}, {"charge": "−1", "unpaired_electrons": 1, "carriers": "on or beside the defect", "formation_energy_in_r2scan_ev": 9.74, "correction_included_in_hse06_ev": -0.09, "bonds_of_the_added_Au": "N at 2.07, N at 2.13, O at 2.22, O at 2.37 Å", "atoms_with_most_spin": [{"atom": "Au112", "spin": 0.45}, {"atom": "O93", "spin": 0.17, "from_the_added_atom_angstrom": 2.2, "bonds": "Al at 1.74, Al at 1.78, Au at 2.22 Å"}, {"atom": "N49", "spin": 0.11, "from_the_added_atom_angstrom": 2.1, "bonds": "Al at 1.84, Al at 1.84, Al at 1.96, Au at 2.13 Å"}, {"atom": "O102", "spin": 0.1, "from_the_added_atom_angstrom": 2.4, "bonds": "Al at 1.74, Al at 1.74, Au at 2.37 Å"}], "other_minima": [{"uncorrected_energy_over_this_in_hse06_ev": 0.15, "unpaired_electrons": 1}], "unpaired_electrons_tried_in_either_method": [1], "starts": {"HSE06": 2, "r²SCAN": 12}, "largest_force_ev_per_angstrom": 0.012, "relaxed_positions_of_atoms_that_moved_over_0.15_angstrom": {"Al9": [0.75, 1.62, 9.43], "Al27": [8.17, 5.28, 10.17], "Al29": [7.86, 4.86, 7.31], "Al38": [8.97, 2.23, 4.52], "Al39": [5.69, 6.91, 3.99], "N49": [5.77, 3.71, 1.65], "N52": [7.06, 4.62, 5.46], "N54": [8.93, 3.69, 8.2], "N55": [8.11, 6.33, 8.6], "N63": [2.3, 1.14, 8.28], "O64": [7.84, 1.82, 5.71], "O71": [10.7, 1.82, 7.49], "O74": [5.07, 6.49, 5.68], "O81": [9.22, 5.81, 6.31], "O89": [10.15, 3.53, 5.2], "O93": [8.33, 2.89, 2.99], "O97": [6.83, 0.19, 3.34], "O102": [4.37, 2.67, 3.91], "O103": [6.09, 4.66, 7.8], "O105": [9.74, 1.35, 9.91], "Au112": [6.42, 3.81, 3.67]}}, {"charge": "−2", "unpaired_electrons": 0, "carriers": "on or beside the defect", "lowest_of_the_charges_tried_at_fermi_levels": "above 2.27 eV", "formation_energy_in_r2scan_ev": 11.35, "correction_included_in_hse06_ev": 0.21, "bonds_of_the_added_Au": "N at 2.03, N at 2.16, Al at 2.90 Å", "other_minima": [{"uncorrected_energy_over_this_in_hse06_ev": 0.29, "unpaired_electrons": 0}], "unpaired_electrons_tried_in_either_method": [0, 2], "starts": {"HSE06": 2, "r²SCAN": 15}, "largest_force_ev_per_angstrom": 0.016, "relaxed_positions_of_atoms_that_moved_over_0.15_angstrom": {"Al2": [7.21, 2.81, 0.98], "Al9": [0.76, 1.63, 9.42], "Al10": [5.41, 4.78, 6.21], "Al20": [6.45, 6.89, 9.05], "Al27": [8.14, 5.35, 10.22], "Al29": [7.86, 4.83, 7.34], "Al38": [8.89, 2.21, 4.36], "Al39": [5.68, 6.89, 3.98], "Al40": [5.72, 4.02, 9.46], "N49": [5.8, 3.79, 1.71], "N52": [7.11, 4.62, 5.59], "N53": [4.39, -0.03, 9.54], "N54": [8.92, 3.63, 8.15], "N55": [8.12, 6.31, 8.6], "N63": [2.32, 1.14, 8.28], "O64": [7.81, 1.78, 5.61], "O71": [10.72, 1.8, 7.49], "O74": [5.07, 6.47, 5.68], "O80": [6.91, 2.76, 9.87], "O81": [9.3, 5.8, 6.31], "O82": [6.86, 1.06, 0.8], "O89": [10.09, 3.5, 5.13], "O93": [8.35, 2.76, 2.73], "O95": [4.41, 6.01, 3.0], "O97": [6.87, 0.16, 3.37], "O102": [4.29, 2.6, 3.91], "O103": [6.08, 4.65, 7.86], "O105": [9.76, 1.37, 9.93], "Au112": [6.41, 4.09, 3.76]}}]}